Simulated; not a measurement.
{"formula": "LaNb7O19", "space_group": "P321", "property": "Bader charges", "method": {"name": "r²SCAN, with Bader's analysis of the density", "program": "our DFT code", "known_error": "In our tests on over 100 crystals, our DFT code's and VASP's mean charges of an element differed by 0.01 e in the median, and by about 0.3 e at most, in perchlorates, where our DFT code's match a calculation with all the electrons."}, "notes": ["Sites are numbered by element in the order of the structure's list, and are given only where an element's atoms differ by 0.05 e or more.", "A Bader charge is not an oxidation state: in a salt it's usually smaller, and in an alloy it also counts how the atoms share the space.", "Our own script averages the atoms' charges, and gives any maximum of the density on a bond between two like atoms of a non-metal or metalloid to those atoms.", "The remaining notes are on the crystal's structure and ground state.", "The gap in r²SCAN is typically 20 to 30% too narrow, by our tests."], "values": {"mean_charges_e": {"La": 2.25, "Nb": 2.92, "O": -1.19}, "charges_of_unlike_sites_e": {"O1": -1.26, "O2": -1.25, "O3": -1.18, "O4": -1.2, "O5": -1.18, "O6": -1.16, "O7": -1.18, "O8": -1.1, "O9": -1.23, "O10": -1.24}, "mean_basin_volumes_Å3": {"La": 18.9, "Nb": 8.9, "O": 13.3}}, "structure": {"cell": {"a": 6.254, "c": 20.111}, "sites": [["La", "2d", "1/3", "2/3", 0.1537], ["Nb", "2d", "1/3", "2/3", 0.8414], ["Nb", "3e", 0.6448, 0, 0], ["Nb", "3f", 0.3591, 0, 0.5], ["Nb", "6g", 0.0004, 0.3591, 0.3124], ["O", "2d", "1/3", "2/3", 0.0226], ["O", "2d", "1/3", "2/3", 0.2854], ["O", "2d", "1/3", "2/3", 0.5111], ["O", "2d", "1/3", "2/3", 0.6821], ["O", "3e", 0.2429, 0, 0], ["O", "3f", 0.7569, 0, 0.5], ["O", "6g", -0.0002, 0.7545, 0.6928], ["O", "6g", 0.0349, 0.4132, 0.4032], ["O", "6g", 0.0537, 0.4287, 0.7908], ["O", "6g", 0.0575, 0.6207, 0.9058]], "relaxed_in": "r²SCAN", "starting_structure": "a measured one from the Crystallography Open Database"}, "ground_state": {"method": "r²SCAN", "program": "our DFT code", "energy_above_hull_meV_per_atom": 0, "magnetic_order": "none"}, "run_times": {"this_property": ["Our DFT code, r²SCAN single point with Bader charges (54 atoms, 72 k-points): 40 s on 16 vCPUs (AMD EPYC)."]}}